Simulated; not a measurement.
{"fragment": "SiH3N(CH3)2", "formula": "SiC2H9N", "covered_by": "CO*, 10 in the cell, or 8.1 a nm²", "face": "tetragonal MoSi₂(112)", "about": "Part of a network of reactions for the thermal atomic layer deposition of MoSi2 on itself. The slab was cut from the crystal at rev-vdW-DF2's lattice (a = 3.215, c = 7.867 Å), and is 8.3 Å thick, with its lowest 57% of atoms held and Si outermost. In rev-vdW-DF2 it had the lowest surface energy of 19 endings of 9 low-index faces that aren't polar, each in its smallest cell, at chemical potentials midway between those of the film's equilibria with its two neighbouring solids. In rev-vdW-DF2's tests of this slab with Cl, CO and an adatom, a finer k-mesh than the energies' moved an energy of adsorption by up to 0.02 eV (1.8%), a wider cell (where the site was the same) by 0.03 eV (2.3%), and more held layers by 0.09 eV (7.4%), where the percentages are of those energies' mean size. Its outer atoms shift off their symmetric places, in patterns that lie within 0.02 eV a cell of one another. The film is taken to be this form of the crystal, though it may grow in another, or be amorphous.", "method": "Plane-wave PAW DFT in our DFT code. rev-vdW-DF2 made the structures and vibrations, from starts that learned potentials proposed, and r²SCAN+rVV10, optB88-vdW and RPBE are single points on those structures. optB88-vdW is close kin to rev-vdW-DF2, so their agreement shows little. RPBE has no dispersion, so it binds large fragments too weakly, to the slab and to each other. A star marks what is adsorbed. Energies are electronic, with no zero-point energy unless they say so. PET-MAD ran with D3 dispersion. The slab is Mo24Si60, with its lowest 48 atoms held, in a cell of 1.24 nm² by 27.5 Å, with a dipole correction. Its k-mesh is 2×2 shifted for structures and 3×3 for energies, which are extrapolated from a Gaussian smearing of 0.2 eV. Each energy had a search for lower electronic states. rev-vdW-DF2's also tested for a magnet, and the other methods have spin only where it found one. In a bond or a structure the slab's atoms are marked (s) and the layer's (l), and z is from the slab's highest atom under the layer alone. Atoms count as bonded within 1.22 times the sum of their covalent radii plus 0.1 Å, and hollows of different stacking aren't told apart. Wavenumbers are with the slab held still, so by the reduced mass the stretch of a bond to one of its atoms is too low, by up to about half where that atom is much the lighter. The layer is held still too, so the stretch of a heavy atom's bond to one of its light atoms can be several times too low. The layer's copies are spectators, and whatever the equation names is added to them. Every structure has that same count, which stay whole on the slab but are arranged anew, and its energy is taken against the layer alone, as its own search arranged it, which needn't be the lowest way. What is added can squeeze the spectators into the rest of a small cell, which can cost more than on a wide face at this coverage. Only a metal atom that is added, bare or in a complex, may bond to spectators, and not if one of its ligands is their like. Any other bond to one counts as another species, and so as another step. Whether such a layer would form, or last at a process's temperature, isn't tested here.", "the_layer_alone_in_rev-vdW-DF2": {"copies_by_their_bonds": {"C to 1 Si": 3, "C to 1 Mo": 3, "C to 2 Si": 2, "C to 2 Si; O to 1 Si": 1, "C to 1 Mo and 1 Si": 1}, "it_rebuilds_the_face": "It moves atoms of the slab by up to about 1.6 Å."}, "known_errors": ["Against 9 binding energies of H, O and small molecules on Ru, Rh and Ir, derived from measurements, the mean absolute error was 0.33 eV (29% of the mean size) in rev-vdW-DF2, 0.49 (43%) in r²SCAN+rVV10, 0.33 (29%) in optB88-vdW and 0.29 (25%) in RPBE. In rev-vdW-DF2, all of them were too strong. RPBE's error is mostly that of NH₃ and two alkanes, which it binds too weakly or not at all. In rev-vdW-DF2, 7 differences between them of over 0.2 eV (0.61 on average) were 25% off, and 100% had the right sign. So rev-vdW-DF2 missed our pass mark (0.2 eV and 25%, with differences under 50% off and 85% right in sign). Trends between faces are barely tested. No measured case had a halogen, a precursor or a large ligand, or was on Mo or a compound.", "That check is of clean faces. Among spectators only two values were checked, water's binding among O on Ru and CO's barrier to burning among O on Rh (with 0.44 of a layer, against the measured 0.5), and the mean absolute error was 0.18 eV (20% of the mean size) in rev-vdW-DF2, 0.33 (37%) in r²SCAN+rVV10, 0.18 (21%) in optB88-vdW and 0.27 (30%) in RPBE. These are too few for a pass.", "A lower arrangement may exist. A fragment that is no step's reactant has seldom had such a start.", "Of 161 random states and tops on covered faces, a search twice as long from another seed found one lower by over 0.1 eV for 29 (18%), by 1.12 eV at most, and only a higher one for 25. It found one for 1 of the 2 that had none.", "In 14 random cases with no spin in the narrower cells, VASP's r²SCAN+rVV10 gave the saddles' heights over their two ends within 0.008 eV of this program's on average (1.0% of their mean size), and 0.04 eV at worst."], "search": "The learned potential PET-MAD relaxed 112 starts, and then 64 changes to the lowest. The starts brought the free molecule down onto the layer or into a hole in it, or took its poses from the clean face, so a lower form may lie behind a barrier. Some were set aside, as one of the slab's atoms left its site (16 starts); a spectator rose out of contact with the slab (16 starts); two spectators came within bonding distance (11 starts); it bonded to a spectator (1 start). Another learned potential relaxed the lowest again. DFT relaxed 5 of the proposed structures.", "reaction": "SiH3N(CH3)2(g) → SiH3N(CH3)2*", "its_energy_eV": {"covered": {"rev-vdW-DF2": -0.4, "r²SCAN+rVV10": -0.41, "optB88-vdW": -0.56, "RPBE": 0.24, "range": "0.80 eV, 199% of their mean size (0.16 eV without RPBE)", "signs": "differ, but only by RPBE's"}, "clean": {"rev-vdW-DF2": -1.28, "r²SCAN+rVV10": -1.38, "optB88-vdW": -1.3, "RPBE": -0.22}}, "rise_from_the_clean_face_eV": {"rev-vdW-DF2": 0.88, "r²SCAN+rVV10": 0.97, "optB88-vdW": 0.75, "RPBE": 0.47, "range": "0.50 eV, 65% of their mean size (0.22 eV without RPBE)", "signs": "agree"}, "in_rev-vdW-DF2": {"bonded": "it lies clear of the slab", "bonded_on_the_clean_face": "N to 1 Si", "bonds_to_the_slab_Å": "none, and the nearest contact is 2.92 Å", "own_bonds_Å": {"C1–N5": 1.44, "N5–C6": 1.45, "N5–Si10": 1.74, "Si10–H11": 1.49, "Si10–H12": 1.49, "Si10–H13": 1.5}, "bader_charge_e": 0.14, "bader_charges_e": {"C1": 0.36, "N5": -1.41, "C6": 0.36, "Si10": 2.77}, "work_function_eV": {"the_layer_alone": 5.69, "with_it": 5.41}, "wavenumbers_cm-1": "28 43 54 62 82 87 169 180 224 259 274 365 644 664 694 896 915 949 990 1058 1075 1115 1182 1260 1389 1412 1418 1428 1438 1460 2127 2153 2165 2744 2883 2913 2934 3004 3021", "to_the_nearest_spectators_Å": ["H3–O(l) 2.56", "H8–O(l) 2.71", "H8–O(l) 2.82"], "structure_Å": "C1 0.00 0.00 2.88; H2 -0.40 0.26 1.87; H3 0.22 -1.08 2.88; H4 0.95 0.55 2.99; N5 -0.91 0.34 3.95; C6 -1.08 1.77 4.17; H7 -0.09 2.25 4.32; H8 -1.56 2.27 3.30; H9 -1.69 1.95 5.06; Si10 -2.06 -0.78 4.61; H11 -1.50 -2.15 4.40; H12 -2.19 -0.47 6.07; H13 -3.42 -0.70 4.01; O(l) 1.07 -2.77 1.16; O(l) -3.10 1.09 1.41; O(l) 0.26 3.04 1.29"}, "notes": ["SiH3N(CH3)2* is bound differently on the clean face (N to 1 Si), so the two faces' values are of unlike states."], "notes_on_the_results": {"doubts": ["SiH3N(CH3)2*, with the layer, moves an atom of the slab by about 1.66 Å, so it doesn't simply lie on the face as that was cut."]}, "run_times": ["a search for a fragment's layers with the learned potential PET-MAD (128 atoms): 5,764 s on 16 vCPUs (AMD EPYC).", "anneals by molecular dynamics, and relaxations with a learned potential, and not DFT (104 atoms): 109 s on one shared H100.", "relaxations with a learned potential, and not DFT, 2 runs (104 to 117 atoms): 1 to 3 s each on one shared H100.", "rev-vdW-DF2 relaxation of a slab in our DFT code, 10 runs (104 to 117 atoms): 157 to 592 s each on 16 vCPUs (AMD EPYC, Intel Xeon).", "rev-vdW-DF2 single point on a slab in our DFT code, with a search for lower electronic states, 6 runs (104 to 117 atoms): 25 to 388 s each on 16 vCPUs (AMD EPYC, Intel Xeon).", "a search for a fragment's poses with the learned potential PET-MAD (97 atoms): 1,043 s on 16 vCPUs (AMD EPYC).", "a search for a fragment's poses among spectators with the learned potential PET-MAD (117 atoms): 1,006 s on 16 vCPUs (Intel Xeon).", "r²SCAN+rVV10 single point on a slab in our DFT code, with a search for lower electronic states, 3 runs (104 to 117 atoms): 122 to 212 s each on 16 vCPUs (AMD EPYC, Intel Xeon).", "optB88-vdW single point on a slab in our DFT code, with a search for lower electronic states, 3 runs (104 to 117 atoms): 73 to 172 s each on 16 vCPUs (AMD EPYC, Intel Xeon).", "RPBE single point on a slab in our DFT code, with a search for lower electronic states, 3 runs (104 to 117 atoms): 35 to 87 s each on 16 vCPUs (AMD EPYC, Intel Xeon).", "rev-vdW-DF2 force constants of an adsorbate by finite differences in our DFT code, 3 runs (117 atoms): 357 to 444 s each on 16 vCPUs (AMD EPYC)."]}